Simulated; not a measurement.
{"formula": "HoTiGe", "space_group": "P4/nmm", "property": "magnetic ground state among collinear orders", "method": {"name": "r²SCAN", "program": "our DFT code", "known_error": "On metals with no moment on V to Ni or in an f shell in our tests, it told rightly whether a magnet has a net moment or is an antiferromagnet in 4 of 7, gave moments to 7 of 18 that have no magnetic order, and made weak magnets' moments several times too large. Its competing phases and elements may have used one too. Put on one zero, their energies agreed within 0.13 meV per atom in nine of ten, but about one magnetic run in fifty ended in another state."}, "notes": ["The moments are spins alone, and a site's is that within a sphere whose radius is about 0.4 of its atom's shortest bond.", "Ho is calculated as trivalent, with its 4f electrons held in the core, so their moment and levels are left out. Its PAW file is pslibrary's, regenerated with an added f projector that was set by agreement with VASP.", "r²SCAN can give a metal moments that are too large, or that the real one lacks, and can choose the wrong order."], "caution": "Some of these results are doubtful; see the notes after them.", "values": {"magnetic_order_without_4f_moments": "ferromagnetic", "kind_of_order_is_decided_in_this_method": true, "net_moment_without_4f_moments_μB_per_formula_unit": 0.49, "magnetisation_without_4f_moments_T": 0.092, "site_moments_without_4f_moments_μB": {"Ho": -0.15, "Ti": 0.73}, "spin_polarisation_at_fermi_level_percent_without_4f_moments": -32, "list_of_orders": [{"order": "parallel spins", "energy_meV_per_magnetic_atom": 0}, {"order": "spins opposed in 1/4 of the Ti–Ti pairs at 2.85 Å and none at 7.67 Å", "energy_meV_per_magnetic_atom": 10.1}, {"order": "spins opposed in none of the Ti–Ti pairs at 2.85 Å and half at 7.67 Å", "energy_meV_per_magnetic_atom": 15.8}, {"order": "parallel spins on Ti (0.3 to 0.9 μB on Ti)", "energy_meV_per_magnetic_atom": 24}]}, "structure": {"origin_choice": 2, "cell": {"a": 4.024, "c": 7.67}, "sites": [["Ho", "2c", 0.25, 0.25, 0.3476], ["Ti", "2a", 0.75, 0.25, 0], ["Ge", "2c", 0.25, 0.25, 0.7555]], "relaxed_in": "r²SCAN", "starting_structure": "a measured one from the Crystallography Open Database"}, "measured": ["The measured magnetic order is antiferromagnetic, by magnetisation measurements (Tegus et al., IEEE Transactions on Magnetics, 2001). The calculation holds the 4f electrons of Ho in the core, and so leaves out their moments.", "The measured ordered moment of its Ho atoms is 10 μB, at 2 K, by neutron diffraction, on a powder (Klosek, thesis, 2002). The calculation holds the 4f electrons of Ho in the core, and so leaves out their moments.", "A real order can be non-collinear, or repeat over a longer distance than any of the few arrangements that are calculated.", "An ordered moment that is measured by neutrons includes the orbital part, and in an antiferromagnet is lowered by zero-point fluctuations of the spins, while a calculated one is the spin within a sphere."], "ground_state": {"method": "r²SCAN", "program": "our DFT code", "energy_above_hull_meV_per_atom": 0}, "notes_on_the_results": {"notes": ["By their coarse meshes of k-points, the list's energies can be several meV off.", "The polarisation is averaged over about 0.1 eV, and is negative since it favours the minority spin.", "Learned potentials relaxed some other structures of this formula and put them higher, and DFT didn't calculate them, so one may still be lower.", "This is the lowest state found from 11 collinear starts. The list's distances and energies, per Ti, are from rougher runs with fewer k-points, on the structure relaxed from parallel spins. With the two compared states relaxed and with the full k-points, the best other state lies 5.5 meV per Ti higher. The best other state turns over less often than the simplest orders do, as with two layers up and two down. Against parallel spins, one of the simplest lies at +31 meV per Ti with the full k-points, and any that had only a rougher run may lie lower. The list leaves out further states, from +33 up.", "By our own fit to the orders' energies, the couplings compete. So a non-collinear order, which this search leaves out, is likely to be lower."]}}